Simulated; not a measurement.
{"formula": "IrPd8Pt2", "space_group": "C2/m", "property": "Bader charges", "method": {"name": "r²SCAN, with Bader's analysis of the density", "program": "our DFT code", "known_error": "In our tests on over 100 crystals, our DFT code's and VASP's mean charges of an element differed by 0.01 e in the median, and by about 0.3 e at most, in perchlorates, where our DFT code's match a calculation with all the electrons."}, "notes": ["A Bader charge is not an oxidation state: in a salt it's usually smaller, and in an alloy it also counts how the atoms share the space.", "Our own script averages the atoms' charges, and gives any maximum of the density on a bond between two like atoms of a non-metal or metalloid to those atoms.", "Electrons between the atoms, as in an electride, count as an atom's unless the density has a maximum there.", "The values leave out spin–orbit coupling.", "The remaining notes are on the crystal's structure and ground state.", "The magnetic orders were compared without spin–orbit coupling, which is strong on Ir, and can change which is lowest.", "r²SCAN can give a metal moments that are too large, or that the real one lacks, and can choose the wrong order."], "structure": {"cell": {"a": 14.118, "b": 3.893, "c": 6.18, "beta": 105.07}, "sites": [["Ir", "2a", 0, 0, 0], ["Pd", "4i", 0.0897, 0, 0.4501], ["Pd", "4i", 0.1806, 0, 0.907], ["Pd", "4i", 0.3653, 0, 0.8218], ["Pd", "4i", 0.4549, 0, 0.269], ["Pt", "4i", 0.2729, 0, 0.3656]], "relaxed_in": "r²SCAN", "starting_structure": "a calculated one from the Alexandria database"}, "values": {"mean_charges_e": {"Ir": -0.01, "Pd": 0.05, "Pt": -0.18}, "mean_basin_volumes_Å3": {"Ir": 16.3, "Pd": 14.3, "Pt": 16.6}}, "ground_state": {"method": "r²SCAN", "program": "our DFT code", "energy_above_hull_meV_per_atom": 58, "magnetic_order": "ferromagnetic"}, "notes_on_the_results": {"notes": ["The remaining notes are on the crystal's structure and ground state.", "Spin–orbit coupling takes the ground state's largest spin moment from 0.96 to 0.41 μB."]}, "run_times": {"this_property": ["Our DFT code, r²SCAN single point with Bader charges (11 atoms, 600 k-points, spin-polarised): 2.4 min on 16 vCPUs (Intel Xeon)."]}}